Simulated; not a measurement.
{"formula": "KHF2", "space_group": "I4/mcm", "property": "relaxed structure and ground state", "method": {"name": "B3LYP", "program": "dft", "in_general": "The crystal is relaxed with density functional theory in a plane-wave PAW code, using B3LYP, a hybrid functional that was fitted to molecules, with a fifth of exact exchange, with spin. DFT starts from a learned potential's guess (PET-MAD or PET-OMat) where that lies near the starting structure, and from the starting structure too where the guess goes far. A few collinear magnetic orders are tried wherever a moment survives, and the relaxation keeps the starting symmetry unless such an order lowers it. All this is at 0 K, for perfectly ordered crystals, without zero-point energy, spin–orbit coupling, a Hubbard U or long-range dispersion forces. Here r²SCAN relaxes each crystal first and searches its magnetic orders. B3LYP then relaxes it again on a coarser k-mesh, and its energy is corrected to the usual mesh by the change that r²SCAN shows between the two. In HSE06, where we tested it, that leaves an error of about 2 meV per atom in an insulator, and up to 20 in a metal. Where both functionals give a crystal no moments and a gap of over 0.15 eV, and r²SCAN shows that the coarser mesh displaces its structure, that is corrected in the same way."}, "structure": {"cell": {"a": 5.714, "c": 6.883}, "sites": [["K", "4a", 0, 0, 0.25], ["H", "4d", 0, 0.5, 0], ["F", "8h", 0.1409, 0.6409, 0]], "relaxed_in": "B3LYP", "starting_structure": "a measured one from the Crystallography Open Database", "before_relaxation": {"space_group": "I4/mcm", "cell": {"a": 5.67, "c": 6.81}, "sites": [["K", "4a", 0, 0, 0.25], ["H", "4d", 0, 0.5, 0], ["F", "8h", 0.1408, 0.6408, 0]]}}, "values": {"volume_Å3_per_atom": 14.04, "density_g_per_cm3": 2.31, "formation_energy_eV_per_atom": -2.397, "band_gap_eV": 9.31, "least_direct_gap_eV": 9.31, "magnetic_order": "none"}, "measured": ["Measured at an unlisted temperature: a = 5.670 Å and c = 6.810 Å (Peterson and Levy, The Journal of Chemical Physics, 1952; COD 1009029). The relaxed volume is 2.6% larger. In the measured cell, the relaxed fractional coordinates put every atom within 0.01 Å of its measured place."], "notes_on_the_results": {"notes": ["Relaxed KHF₂: space group I4/mcm, 8 atoms in the primitive cell, 14.04 Å³ per atom, 2.31 g/cm³", "Neighbours: K has 8 F at 2.80 Å [KF₈ square antiprism]. H has 2 F at 1.14 Å (180° apart). F has 1 H at 1.14 Å and 4 K at 2.80 Å. The shortest K–K distance is 3.44 Å.", "Formation energy: −2.397 eV per atom, from bcc K (space group Im-3m), H₂ molecules and F₂ molecules.", "Magnetism: no moments.", "r²SCAN had relaxed the crystal to 13.26 Å³ per atom.", "Band gap (B3LYP): 9.31 eV, direct, at Γ. The valence bands are as high at the zone-boundary point k = (0, 0, 1), to within 0.01 eV. On this structure r²SCAN's gap is 7.74 eV, and its least direct gap is 7.79 eV. Here k is in the reciprocal axes of the conventional cell."]}, "run_times": {"this_calculation": ["r²SCAN single point, 4 runs (8 atoms): from 1 s (3×3×3 k-mesh) to 6 s (7×7×7 k-mesh) on 4 vCPUs (AMD EPYC), summing to 16 s.", "r²SCAN relaxation (8 atoms, 5×5×5 k-mesh, 3 steps): 3 s on 4 vCPUs (AMD EPYC).", "B3LYP relaxation (8 atoms, 3×3×3 k-mesh, 4 steps): 10 s on 16 vCPUs (AMD EPYC).", "r²SCAN single point with band energies, 2 runs (8 atoms, 5×5×5 k-mesh): 2 s (bands at 16 k-points) and 3 s (bands at 62 k-points) on 4 vCPUs (AMD EPYC).", "B3LYP single point with band energies, 2 runs (8 atoms, 75 k-points): 8 s (bands at 1 k-point) and 11 s (bands at 3 k-points) on 16 vCPUs.", "Together these used 9.3 vCPU-minutes."]}}